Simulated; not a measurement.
{"formula": "Cs3CdH5", "space_group": "I4/mcm", "property": "Seebeck coefficient against doping and temperature", "of": {"carriers": "electrons"}, "method": {"name": "Boltzmann equation at a constant relaxation time, on HSE06's bands with spin–orbit coupling", "program": "The DFT code and BoltzTraP2 26.3.1", "known_error": "In our only tests with gaps over 1 eV in r²SCAN, on three oxides and TiCoSb, whose gaps reach 2.2 eV, it fell short of all 14 measured coefficients, typically by a third. Our tests had bands that were fitted to HSE06's levels at fewer k-points."}, "notes": ["Each mass is that of one parabolic band with as many electrons and the same conductivity or Seebeck coefficient.", "The values without an axis are for grains of all orientations side by side.", "While one sign of carrier conducts, the coefficient depends on how the relaxation time changes with energy, and not on its length. The second set of values has scattering in proportion to the density of states, which in doped crystals missed measurements by more, nearly always falling short, and sometimes had the wrong sign.", "The highest power factor is sought among the dopings of 10¹⁷ to 10²¹ per cm³ that give the coefficient the carriers' own sign, and leave the Fermi level within 0.5 eV of the gap.", "Doping only moves the Fermi level in the static crystal's bands, which is crude at 10²¹ per cm³. Phonon drag and polarons are left out, and whether the crystal can be so doped or so heated isn't calculated.", "The remaining notes are on the crystal's structure and ground state.", "The gap in r²SCAN is typically 20 to 30% too narrow, by our tests."], "values": {"net_doping_per_cm3": [1e+18, 1e+19, 1e+20, 1e+21], "seebeck_coefficient_microvolt_per_K": {"300 K": [-572, -374, -183, -51], "600 K": [-656, -458, -263, -97], "900 K": [-706, -508, -312, -132]}, "seebeck_coefficient_with_scattering_by_density_of_states_microvolt_per_K": {"300 K": [-552, -355, -169, -28], "600 K": [-626, -428, -232, -58], "900 K": [-666, -467, -270, -85]}, "seebeck_coefficient_by_axis_microvolt_per_K": {"a": {"300 K": [-569, -372, -184, -58], "600 K": [-665, -467, -274, -107], "900 K": [-719, -521, -325, -142]}, "c": {"300 K": [-574, -376, -182, -43], "600 K": [-646, -448, -252, -83], "900 K": [-692, -493, -296, -118]}}, "conductivity_over_relaxation_time_1e18_per_ohm_m_s": {"300 K": [0.034, 0.34, 3.3, 34], "600 K": [0.033, 0.33, 3.3, 34], "900 K": [0.033, 0.33, 3.3, 33]}, "conductivity_over_relaxation_time_by_axis_1e18_per_ohm_m_s": {"a": {"300 K": [0.025, 0.25, 2.3, 28], "600 K": [0.025, 0.25, 2.5, 29], "900 K": [0.026, 0.26, 2.6, 28]}, "c": {"300 K": [0.052, 0.52, 5.1, 45], "600 K": [0.049, 0.49, 4.8, 44], "900 K": [0.046, 0.46, 4.5, 41]}}, "fermi_level_above_the_conduction_band_bottom_eV": {"300 K": [-0.11, -0.05, 0.02, 0.2], "600 K": [-0.27, -0.15, -0.02, 0.19], "900 K": [-0.45, -0.27, -0.09, 0.17]}, "conductivity_mass_in_electron_masses": {"300 K": [0.83, 0.83, 0.87, 0.83], "600 K": [0.86, 0.86, 0.86, 0.84], "900 K": [0.86, 0.86, 0.86, 0.86]}, "seebeck_mass_in_electron_masses": {"300 K": [1.8, 1.8, 1.8, 1.7], "600 K": [1.8, 1.8, 1.8, 1.7], "900 K": [1.7, 1.7, 1.7, 1.7]}, "highest_power_factor_over_relaxation_time_1e10_W_per_m_K2_s": {"300 K": 11, "600 K": 32, "900 K": 57}, "doping_at_that_power_factor_per_cm3": {"300 K": 2e+20, "600 K": 6e+20, "900 K": 9e+20}, "seebeck_coefficient_at_that_power_factor_microvolt_per_K": {"300 K": -146, "600 K": -124, "900 K": -140}, "gap_of_these_bands_eV": 3.62}, "structure": {"cell": {"a": 8.376, "c": 12.7}, "sites": [["Cs", "4a", 0, 0, 0.25], ["Cs", "8h", 0.1797, 0.6797, 0], ["Cd", "4b", 0, 0.5, 0.25], ["H", "4c", 0, 0, 0], ["H", "16l", 0.1243, 0.6243, 0.3365]], "relaxed_in": "r²SCAN", "starting_structure": "a calculated one from the Materials Project"}, "ground_state": {"method": "r²SCAN", "program": "dft", "energy_above_hull_meV_per_atom": 0, "magnetic_order": "none"}, "notes_on_the_results": {"notes": ["HSE06's levels were calculated at every k-point. A rough fit to them, from r²SCAN's bands, served only to choose the first of those k-points.", "The bands have a gap of 3.62 eV, against a gap of 3.06 eV in r²SCAN with spin–orbit coupling.", "Within 0.3 eV of their bottom, the conduction bands have minima at a point near k = (0.25, 0.02, 0) (4 valleys), at Γ (one valley, 0.01 eV higher), at Γ (one valley, 0.20 eV higher) and at Γ (one valley, 0.24 eV higher). Here k is in the reciprocal axes of the conventional cell. Valleys with a barrier of under 15 meV between them count as one. Where two bands cross, the interpolation can make the crossing look like a valley.", "The sums count the calculated bands' states within 1.2 eV of the band edges, with BoltzTraP2's limit on the Fermi function's argument (fd._FD_XMAX) set to 60. For the second set, our script finds the mean squared velocity at each energy in bins of 0.005 meV, on up to eight randomly shifted k-meshes.", "BoltzTraP2 interpolated the bands from 111 k-points that symmetry leaves distinct, and misses further points near the edges by about 2 meV. As a check, the sums were repeated with those further points in the interpolation, with other random shifts. That changes the given tables of Seebeck coefficients and conductivities by 2% or less, with a coefficient's size taken as at least 86 μV/K and at most 500."]}, "run_times": {"this_property": ["r²SCAN+SOC single point with band energies, 5 runs (18 atoms, 3×3×3 k-mesh): from 9 s (bands at 4 k-points) to 32 s (bands at 54 k-points) on 16 vCPUs (AMD EPYC), summing to 93 s.", "Gaussian-process model of a hybrid's correction to the bands, 3 runs: 1 to 2 s each on 4 vCPUs (AMD EPYC), summing to 4 s.", "HSE06+SOC single point with band energies, 2 runs (18 atoms, 2×2×2 k-mesh, light settings): 2.4 min (bands at 17 k-points) and 2.8 min (bands at 21 k-points) on 16 vCPUs (AMD EPYC).", "HSE06+SOC single point with band energies, 2 runs (18 atoms, 2×2×2 k-mesh, light settings): 77 s (bands at 5 k-points) and 25 min (bands at 126 k-points) on 16 vCPUs (Intel Xeon).", "BoltzTraP2, band interpolation and Boltzmann transport, 2 runs (18 atoms, 10 bands): 11 s (131 irreducible k-points) and 13 s (111 irreducible k-points) on 4 vCPUs (AMD EPYC).", "BoltzTraP2, band interpolation and search for valleys (18 atoms, 10 bands, 111 irreducible k-points): 3 s on 4 vCPUs (AMD EPYC).", "Together these used 8.9 vCPU-hours."]}}